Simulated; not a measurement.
{"formula": "C12H14Cl2N2OSZn", "space_group": "P-1", "property": "electric field gradients and quadrupole couplings", "method": {"name": "r²SCAN+rVV10", "program": "dft", "known_error": "In our tests on 74 crystals, 83 quadrupole couplings of various elements lay typically 10% from the measured ones, and within 25% four times in five, though small ones can be far off."}, "notes": ["The gradients are for atoms at rest. Vzz is the tensor's principal value of largest size. A coupling is the size of eQVzz/h, for the isotope's tabulated quadrupole moment Q (Stone, IAEA, INDC(NDS)-0833, 2021). A site's number counts its element's sites in the structure's order.", "Our tests had no ²H, and no ¹⁴N in a molecule. Where water or a CH₃, NH₃ or NH₄ group turns, a measured coupling is an average, and can be far smaller.", "The remaining notes are on the crystal's structure and ground state.", "In a crystal of molecules, the gap in r²SCAN+rVV10 was typically 35 to 45% narrower than by G₀W₀ in our tests."], "caution": "Some of these results are doubtful; see the notes after them.", "values": {"sites": {"N1": {"Vzz_1e21_V_per_m2": -7.24, "asymmetry": 0.11, "isotope": "14N", "quadrupole_coupling_size_MHz": 3.58, "highest_NQR_line_MHz": 2.78}, "N2": {"Vzz_1e21_V_per_m2": -6.9, "asymmetry": 0.13, "isotope": "14N", "quadrupole_coupling_size_MHz": 3.41, "highest_NQR_line_MHz": 2.67}, "H1": {"Vzz_1e21_V_per_m2": 2.84, "asymmetry": 0.05, "isotope": "2H", "quadrupole_coupling_size_MHz": 0.197, "highest_NQR_line_MHz": 0.15}, "H2": {"Vzz_1e21_V_per_m2": 2.81, "asymmetry": 0.07, "isotope": "2H", "quadrupole_coupling_size_MHz": 0.194, "highest_NQR_line_MHz": 0.149}, "H3": {"Vzz_1e21_V_per_m2": 2.7, "asymmetry": 0.06, "isotope": "2H", "quadrupole_coupling_size_MHz": 0.186, "highest_NQR_line_MHz": 0.143}, "H4": {"Vzz_1e21_V_per_m2": 2.84, "asymmetry": 0.08, "isotope": "2H", "quadrupole_coupling_size_MHz": 0.196, "highest_NQR_line_MHz": 0.151}, "H5": {"Vzz_1e21_V_per_m2": 2.81, "asymmetry": 0.05, "isotope": "2H", "quadrupole_coupling_size_MHz": 0.194, "highest_NQR_line_MHz": 0.148}, "H6": {"Vzz_1e21_V_per_m2": 2.65, "asymmetry": 0.03, "isotope": "2H", "quadrupole_coupling_size_MHz": 0.183, "highest_NQR_line_MHz": 0.139}, "H7": {"Vzz_1e21_V_per_m2": 2.67, "asymmetry": 0.04, "isotope": "2H", "quadrupole_coupling_size_MHz": 0.185, "highest_NQR_line_MHz": 0.14}, "H8": {"Vzz_1e21_V_per_m2": 2.83, "asymmetry": 0.08, "isotope": "2H", "quadrupole_coupling_size_MHz": 0.196, "highest_NQR_line_MHz": 0.15}, "H9": {"Vzz_1e21_V_per_m2": 2.73, "asymmetry": 0.03, "isotope": "2H", "quadrupole_coupling_size_MHz": 0.189, "highest_NQR_line_MHz": 0.143}, "H10": {"Vzz_1e21_V_per_m2": 2.71, "asymmetry": 0.05, "isotope": "2H", "quadrupole_coupling_size_MHz": 0.187, "highest_NQR_line_MHz": 0.143}, "H11": {"Vzz_1e21_V_per_m2": 2.71, "asymmetry": 0.03, "isotope": "2H", "quadrupole_coupling_size_MHz": 0.187, "highest_NQR_line_MHz": 0.142}, "H12": {"Vzz_1e21_V_per_m2": 2.89, "asymmetry": 0.05, "isotope": "2H", "quadrupole_coupling_size_MHz": 0.2, "highest_NQR_line_MHz": 0.152}, "H13": {"Vzz_1e21_V_per_m2": 2.7, "asymmetry": 0.06, "isotope": "2H", "quadrupole_coupling_size_MHz": 0.186, "highest_NQR_line_MHz": 0.142}, "H14": {"Vzz_1e21_V_per_m2": 2.8, "asymmetry": 0.05, "isotope": "2H", "quadrupole_coupling_size_MHz": 0.194, "highest_NQR_line_MHz": 0.147}, "Zn": {"Vzz_1e21_V_per_m2": 4.73, "asymmetry": 0.66, "isotope": "67Zn", "quadrupole_coupling_size_MHz": 13.9, "highest_NQR_line_MHz": 3.9}, "C1": {"Vzz_1e21_V_per_m2": 3.17, "asymmetry": 0.76}, "C2": {"Vzz_1e21_V_per_m2": 4.14, "asymmetry": 0.05}, "C3": {"Vzz_1e21_V_per_m2": 3.22, "asymmetry": 0.1}, "C4": {"Vzz_1e21_V_per_m2": 3.08, "asymmetry": 0.18}, "C5": {"Vzz_1e21_V_per_m2": 2.4, "asymmetry": 0.78}, "C6": {"Vzz_1e21_V_per_m2": 2.37, "asymmetry": 0.12}, "C7": {"Vzz_1e21_V_per_m2": 2.39, "asymmetry": 0.82}, "C8": {"Vzz_1e21_V_per_m2": 2.4, "asymmetry": 0.16}, "C9": {"Vzz_1e21_V_per_m2": 3.07, "asymmetry": 0.16}, "C10": {"Vzz_1e21_V_per_m2": 3.49, "asymmetry": 0.84}, "C11": {"Vzz_1e21_V_per_m2": 3.99, "asymmetry": 0.04}, "C12": {"Vzz_1e21_V_per_m2": 3.17, "asymmetry": 0.05}, "O": {"Vzz_1e21_V_per_m2": 16.9, "asymmetry": 0.09, "isotope": "17O", "quadrupole_coupling_size_MHz": 10.4, "highest_NQR_line_MHz": 3.12}, "S": {"Vzz_1e21_V_per_m2": -20.8, "asymmetry": 0.42, "isotope": "33S", "quadrupole_coupling_size_MHz": 34.9, "highest_NQR_line_MHz": 18.0}, "Cl1": {"Vzz_1e21_V_per_m2": 9.18, "asymmetry": 0.18, "Vzz_axis": "towards a neighbouring Zn", "isotope": "35Cl", "quadrupole_coupling_size_MHz": 18.1, "highest_NQR_line_MHz": 9.12}, "Cl2": {"Vzz_1e21_V_per_m2": 9.3, "asymmetry": 0.24, "Vzz_axis": "towards a neighbouring Zn", "isotope": "35Cl", "quadrupole_coupling_size_MHz": 18.4, "highest_NQR_line_MHz": 9.27}}}, "structure": {"cell": {"a": 7.724, "b": 9.402, "c": 9.803, "alpha": 84.29, "beta": 87.11, "gamma": 84.91}, "sites": [["N", "2i", 0.1111, 0.1927, 0.451], ["N", "2i", 0.3248, 0.0061, 0.3311], ["H", "2i", 0.0195, 0.8382, 0.1646], ["H", "2i", 0.0306, 0.6122, 0.5687], ["H", "2i", 0.1225, 0.6194, 0.3194], ["H", "2i", 0.1664, 0.9688, 0.738], ["H", "2i", 0.1491, 0.4318, 0.825], ["H", "2i", 0.2517, 0.8454, 0.9986], ["H", "2i", 0.2985, 0.4301, 0.9572], ["H", "2i", 0.317, 0.8128, 0.639], ["H", "2i", 0.3482, 0.6756, 0.0714], ["H", "2i", 0.3435, 0.5266, 0.7925], ["H", "2i", 0.405, 0.7388, 0.8981], ["H", "2i", 0.4079, 0.2799, 0.7382], ["H", "2i", 0.4599, 0.952, 0.1549], ["H", "2i", 0.4818, 0.351, 0.488], ["Zn", "2i", 0.1945, 0.1988, 0.24], ["C", "2i", 0.0112, 0.2981, 0.5039], ["C", "2i", 0.016, 0.172, 0.7269], ["C", "2i", 0.0393, 0.707, 0.358], ["C", "2i", 0.122, 0.0629, 0.6724], ["C", "2i", 0.1685, 0.0772, 0.533], ["C", "2i", 0.2427, 0.4932, 0.868], ["C", "2i", 0.2852, 0.9704, 0.4647], ["C", "2i", 0.3014, 0.7369, 0.978], ["C", "2i", 0.3527, 0.8416, 0.5323], ["C", "2i", 0.4321, 0.9172, 0.2619], ["C", "2i", 0.4633, 0.7487, 0.4598], ["C", "2i", 0.5043, 0.7872, 0.3225], ["O", "2i", 0.0683, 0.7361, 0.7906], ["S", "2i", 0.1237, 0.6493, 0.9244], ["Cl", "2i", 0.2405, 0.13, 0.0198], ["Cl", "2i", 0.3239, 0.41, 0.2366]], "relaxed_in": "r²SCAN+rVV10", "starting_structure": "a measured one from the Crystallography Open Database"}, "ground_state": {"method": "r²SCAN+rVV10", "program": "dft", "energy_above_hull_meV_per_atom": 222, "magnetic_order": "none"}, "notes_on_the_results": {"notes": ["By Löwdin's projections, Cl1's p orbital along the axis of Vzz holds 1.82 electrons, and the two across it 1.95 each on average; Cl2's p orbital along the axis of Vzz holds 1.83 electrons, and the two across it 1.95 each on average. These counts move charge from anions to cations, so they compare only between sites with like neighbours, and to about 0.03 electron. In our tests an imbalance of under 0.2 electron followed the gradient poorly.", "Where the asymmetry is near 1, Vzz's sign and axis say little.", "The remaining notes are on the crystal's structure and ground state.", "Its volume ends 6% smaller than in the measured structure from which it began. The calculation leaves out thermal and zero-point expansion."]}, "run_times": {"this_property": ["r²SCAN+rVV10 single point with electric field gradients (66 atoms, 60 k-points): 26 s on 16 vCPUs (AMD EPYC).", "r²SCAN+rVV10 single point (66 atoms, 60 k-points): 25 s on 16 vCPUs (AMD EPYC).", "Together these used 14 vCPU-minutes."]}}